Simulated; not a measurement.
{"formula": "LaSb", "space_group": "Fm-3m", "property": "relaxed structure and ground state", "method": {"name": "rVV10", "program": "VASP 6.6.1", "in_general": "The crystal is relaxed with density functional theory in VASP, a plane-wave PAW code, using rVV10, a nonlocal van der Waals functional, with spin. DFT starts from a learned potential's guess (PET-MAD or PET-OMat) where that lies near the starting structure, and from the starting structure too where the guess goes far. A few collinear magnetic orders are tried wherever a moment survives, and the relaxation keeps the starting symmetry unless such an order lowers it. All this is at 0 K, for perfectly ordered crystals, without zero-point energy, spin–orbit coupling or a Hubbard U. VASP gives the energies, forces and stresses, and our own optimiser moves the atoms and the cell, with the stress corrected for the finite cutoff."}, "structure": {"cell": {"a": 6.591}, "sites": [["La", "4a", 0, 0, 0], ["Sb", "4b", 0.5, 0.5, 0.5]], "relaxed_in": "rVV10", "starting_structure": "a measured one from the Crystallography Open Database", "before_relaxation": {"space_group": "Fm-3m", "cell": {"a": 6.49}, "sites": [["La", "4a", 0, 0, 0], ["Sb", "4b", 0.5, 0.5, 0.5]]}}, "values": {"volume_Å3_per_atom": 35.79, "density_g_per_cm3": 6.05, "formation_energy_eV_per_atom": -1.245, "band_gap_eV": 0.0, "magnetic_order": "none"}, "measured": ["Measured at an unlisted temperature: a = 6.490 Å (Abdusalyamova et al., Journal of the Less-Common Metals 166, 221, 1990; COD 1537613). The relaxed volume is 4.7% larger."], "notes_on_the_results": {"notes": ["Relaxed LaSb: space group Fm-3m, 2 atoms in the primitive cell, 35.79 Å³ per atom, 6.05 g/cm³", "Neighbours: La has 6 Sb at 3.30 Å [octahedron]. Sb has 6 La at 3.30 Å [octahedron].", "Formation energy: −1.245 eV per atom, from double hcp La (space group P6_3/mmc) and rhombohedral Sb (space group R-3m).", "Magnetism: no moments. No lower state came from starting with parallel spins.", "Band gap (rVV10): none, as the valence and conduction bands overlap, by at least 0.32 eV. The density of states at the Fermi level, averaged over about 0.1 eV, is 0.11 per eV per atom."]}, "run_times": {"this_calculation": ["VASP, rVV10 single point, 3 runs (2 atoms, light settings): from 16 s (4×4×4 k-mesh, spin-polarised) to 30 s (8×8×8 k-mesh, spin-polarised) on 16 vCPUs (Intel Xeon), summing to 65 s.", "The learned potential PET-OMat, finite-difference Hessian to precondition DFT's relaxation, 2 runs (2 atoms): 8 s each on 4 vCPUs (Intel Xeon).", "VASP, rVV10 relaxation, 2 runs (2 atoms, 3 steps): 60 s (9×9×9 k-mesh) and 1.8 min (12×12×12 k-mesh) on 16 vCPUs (Intel Xeon).", "VASP, rVV10 single point with band energies (2 atoms, 9×9×9 k-mesh, bands at 268 k-points): 56 s on 16 vCPUs (AMD EPYC).", "Together these used 78 vCPU-minutes."]}}